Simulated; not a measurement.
{"formula": "Tl2PbOsO6", "space_group": "R-3", "property": "orbital make-up of the electronic states", "method": {"name": "r²SCAN, with Löwdin's projections of the states", "program": "our DFT code", "known_error": "In our tests on 61 crystals, our DFT code and VASP agreed within 0.05 eV on a centre and 1 point on a share nine times in ten, but another choice of orbitals often changes a share by 10 to 60% of itself, and typically moves a centre by 0.1 eV, or by 0.3 for an early metal's d and 0.7 for a metal's p."}, "notes": ["Our DFT code projects the states on free atoms' orbitals, made orthogonal by Löwdin's method, and our own script averages over energy, so counts and shares are approximate.", "A shell's centre is the mean energy of the middle 80% of its filled states, over all its element's atoms, and its marks are the means around their 10% and 90% points. Its count includes its share of the bonds, so a formally empty shell has one too.", "What a shell has below the lowest energy that is counted, as in the 2s bands of N, O and F, is left out, so its count can be short.", "Energies are from the valence-band top, and states are counted down to −12 eV, or −17 for Tl 6s and Pb 6s. A shell may have gaps between its marks, so its centre is a mean and needn't be a level. Weight in a distant band can pull a mark far out, and the centre too.", "The shares of the highest filled and the lowest empty state are means over any states that are degenerate with them. Those within 0.3 eV can differ, since a flatter band nearby can outweigh that state.", "The rest of the states lies in shells that aren't named, such as most elements' outer s, or in no orbital, as between the atoms. Most metals' empty p shells aren't projected on, so their neighbours' counts and shares take in part of that weight.", "These states are calculated without spin–orbit coupling, which would split Os 5d, Pb 6p and Tl 6p, and could mix or swap the make-up of the band edges.", "The remaining notes are on the crystal's structure and ground state.", "The ground state's two gaps alone don't show whether spin–orbit coupling has inverted the bands.", "With spin–orbit coupling a gap in r²SCAN is usually too narrow, unless the bands are inverted, so it needn't be nearer the real one than the gap without."], "caution": "The crystal's structure or ground state is in some doubt; see the notes after the results.", "values": {"filled_shells": {"Tl 6s": {"electrons_per_atom": 1.7, "centre_eV": -3.52, "lower_mark_eV": -6.7, "upper_mark_eV": -0.7}, "Tl 6p": {"electrons_per_atom": 0.6, "centre_eV": -3.74, "lower_mark_eV": -7.5, "upper_mark_eV": -1.4}, "Pb 6s": {"electrons_per_atom": 1.8, "centre_eV": -6.02, "lower_mark_eV": -8.4, "upper_mark_eV": -1.0}, "Pb 6p": {"electrons_per_atom": 0.9, "centre_eV": -4.45, "lower_mark_eV": -6.9, "upper_mark_eV": -1.7}, "Os 5d": {"electrons_per_atom": 4.7, "centre_eV": -6.12, "lower_mark_eV": -7.2, "upper_mark_eV": -2.8}, "O 2p": {"electrons_per_atom": 4.8, "centre_eV": -3.26, "lower_mark_eV": -6.7, "upper_mark_eV": -1.2}}, "shares_within_0.3_eV_of_the_valence_band_top_percent": {"O 2p": 62, "Tl 6s": 29, "Pb 6s": 4, "Os 5d": 2, "Tl 6p": 1, "Pb 6p": 1, "the rest": 2}, "shares_within_0.3_eV_of_the_conduction_band_bottom_percent": {"Os 5d": 46, "O 2p": 36, "Tl 6p": 12, "Pb 6p": 2, "Tl 6s": 1, "the rest": 2}, "shares_of_the_highest_filled_state_percent": {"O 2p": 58, "Tl 6s": 40, "the rest": 1}, "shares_of_the_lowest_empty_state_percent": {"Os 5d": 50, "O 2p": 31, "Tl 6p": 17, "the rest": 2}}, "structure": {"cell": {"a": 6.188, "c": 13.946}, "sites": [["Tl", "6c", 0, 0, 0.2524], ["Pb", "3a", 0, 0, 0], ["Os", "3b", 0, 0, 0.5], ["O", "18f", 0.0657, 0.4535, 0.2445]], "relaxed_in": "r²SCAN", "starting_structure": "a calculated one, made by putting other elements into a structure from the Materials Project or the Crystallography Open Database and relaxing it with the learned potential PET-OMat"}, "ground_state": {"method": "r²SCAN", "program": "our DFT code", "energy_above_hull_meV_per_atom": 55, "magnetic_order": "none"}, "notes_on_the_results": {"notes": ["The remaining notes are on the crystal's structure and ground state.", "In r²SCAN, a gap as narrow as this crystal's is often half the real one, or less."]}, "run_times": {"this_property": ["Our DFT code, r²SCAN single point with density of states (10 atoms, 6×6×6 k-mesh, 11×11×11 k-mesh for the density of states): 9 s on 16 vCPUs (AMD EPYC)."]}}